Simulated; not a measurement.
{"formula": "Cu4HfTe4", "space_group": "I-42m", "property": "infrared spectrum", "method": {"name": "r²SCAN+rVV10, from the harmonic vibrations at Γ and the Born charges, with the response to a field in r²SCAN", "program": "dft", "known_error": "In our tests of r²SCAN on 200 measured infrared and Raman lines of 41 crystals, half of the frequencies were within 1.6% and nine in ten within 7%, soft ones worst, but no intensity was compared with a measurement."}, "notes": ["By symmetry, the optical modes are 3A1 + B1, seen in Raman spectra alone; 4B2 + 7E, seen in both Raman and infrared spectra; and 2A2, seen in neither.", "Only a few kinds of bond are examined in naming a mode's motion, so it may also stretch others.", "The lines are at their harmonic, transverse frequencies. Stability away from Γ wasn't calculated. Intensities are areas, averaged over directions and for a mole of the formula as it's written. A relative one has the largest as 100, and is null where symmetry forbids the line. Brackets give the direction of the field that is absorbed. Only the main shares of the kinetic energy are given.", "The values leave out spin–orbit coupling.", "The remaining notes are on the crystal's structure and ground state.", "r²SCAN+rVV10 puts Cu's and Ag's filled d levels too high, so such a compound's gap is typically 0.6 to 1.1 eV too narrow, and can close."], "structure": {"cell": {"a": 5.973, "c": 12.214}, "sites": [["Cu", "4c", 0, 0.5, 0], ["Cu", "4e", 0, 0, 0.2327], ["Hf", "2a", 0, 0, 0], ["Te", "8i", 0.2357, 0.2357, 0.3721]], "relaxed_in": "r²SCAN+rVV10", "starting_structure": "a calculated one from the Alexandria database"}, "values": {"infrared_active_lines": 11, "strongest_line_cm-1": 217, "its_intensity_km_per_mol": 151, "total_intensity_km_per_mol": 276, "highest_polar_longitudinal_frequency_cm-1": 221, "lines": [{"frequency_cm-1": 61, "symmetry": "E (⊥ c)", "relative_intensity": 0, "raman_active": true, "kinetic_energy": "Te 64%, Cu 35%"}, {"frequency_cm-1": 74, "symmetry": "A2", "relative_intensity": null, "raman_active": false, "kinetic_energy": "Te 55%, Cu 45%"}, {"frequency_cm-1": 81, "symmetry": "E (⊥ c)", "relative_intensity": 1, "raman_active": true, "kinetic_energy": "Te 49%, Cu 37%"}, {"frequency_cm-1": 101, "symmetry": "A1", "relative_intensity": null, "raman_active": true, "kinetic_energy": "Te 55%, Cu 45%"}, {"frequency_cm-1": 103, "symmetry": "B2 (∥ c)", "relative_intensity": 1, "raman_active": true, "kinetic_energy": "Te 45%, Hf 43%"}, {"frequency_cm-1": 105, "symmetry": "E (⊥ c)", "relative_intensity": 3, "raman_active": true, "kinetic_energy": "Cu 62%, Hf 31%"}, {"frequency_cm-1": 114, "symmetry": "B1", "relative_intensity": null, "raman_active": true, "kinetic_energy": "Te 100%"}, {"frequency_cm-1": 125, "symmetry": "E (⊥ c)", "relative_intensity": 7, "raman_active": true, "kinetic_energy": "Cu 93%"}, {"frequency_cm-1": 138, "symmetry": "B2 (∥ c)", "relative_intensity": 0, "raman_active": true, "kinetic_energy": "Cu 81%, Te 19%", "motion": "stretches Cu–Te"}, {"frequency_cm-1": 145, "symmetry": "A1", "relative_intensity": null, "raman_active": true, "kinetic_energy": "Te 70%, Cu 30%"}, {"frequency_cm-1": 150, "symmetry": "E (⊥ c)", "relative_intensity": 15, "raman_active": true, "kinetic_energy": "Cu 68%, Te 31%", "motion": "stretches Cu–Te"}, {"frequency_cm-1": 152, "symmetry": "A2", "relative_intensity": null, "raman_active": false, "kinetic_energy": "Cu 55%, Te 45%", "motion": "stretches Cu–Te"}, {"frequency_cm-1": 159, "symmetry": "B2 (∥ c)", "relative_intensity": 16, "raman_active": true, "kinetic_energy": "Cu 73%, Te 24%", "motion": "stretches Cu–Te"}, {"frequency_cm-1": 170, "symmetry": "E (⊥ c)", "relative_intensity": 0, "raman_active": true, "kinetic_energy": "Cu 65%, Te 32%", "motion": "stretches Cu–Te"}, {"frequency_cm-1": 202, "symmetry": "A1", "relative_intensity": null, "raman_active": true, "kinetic_energy": "Te 75%, Cu 25%", "motion": "stretches Cu–Te"}, {"frequency_cm-1": 217, "symmetry": "E (⊥ c)", "relative_intensity": 100, "raman_active": true, "kinetic_energy": "Te 57%, Hf 30%", "motion": "stretches Hf–Te and Cu–Te"}, {"frequency_cm-1": 218, "symmetry": "B2 (∥ c)", "relative_intensity": 38, "raman_active": true, "kinetic_energy": "Te 58%, Hf 36%", "motion": "stretches Hf–Te"}]}, "ground_state": {"method": "r²SCAN+rVV10", "program": "dft", "energy_above_hull_meV_per_atom": 54, "magnetic_order": "none"}, "notes_on_the_results": {"notes": ["The Born charges, as means over directions and each element's atoms, are 0.58 for Cu, 1.87 for Hf and −1.05 for Te. A line's dipole needn't follow from the mean Born charges, since their principal values run from 0.35 to 0.91 for Cu and from −2.08 to −0.52 for Te."]}, "run_times": {"this_property": ["r²SCAN+rVV10 finite-difference Γ-point phonons with their ground state (9 atoms, 75 k-points): 51 s on 16 vCPUs (AMD EPYC).", "r²SCAN DFPT permittivity and Born charges with their ground state (9 atoms, 75 k-points, further k-points of its own for the field's response): 25 s on 16 vCPUs (AMD EPYC).", "Together these used 20 vCPU-minutes."]}}